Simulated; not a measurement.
{"series": "Selective deposition: a molecule's loss from a layer of butanal on bare Mo(110), by each co-reactant", "what_changes": "the co-reactant", "about": "These values are gathered from the members' own records, and the series may have further members that aren't given here. A pair of members is compared in the methods that have both. The methods disagree on it if two put it in opposite orders, each by more than any stated margin, and it's otherwise too close to tell if one is within that margin. Signs are counted likewise. A percentage is null where the mean size is within the margin. Agreement between methods doesn't show that they're right.", "quantities": [{"quantity": "the energy of the fastest reaction's top, from the reactants, in eV", "methods_and_checks": ["Each member is the first loss from one small, full layer, of a molecule from its better-held half (or of the nearest pairs, for a disulfide). A molecule's going back as it came is left out of the losses by heat. Which sorts were searched depends on what lies near those molecules, such as a proton of the face's, so a difference between members may be their packings' doing. A lower path, or another reaction altogether, may exist. Plane-wave PAW DFT on slabs in the DFT code. Learned potentials proposed the structures, r²SCAN+rVV10 converged them, and any other method is a single point on those. Energies have no zero-point terms. The fastest of the searched reactions is taken for each member, by transition-state theory at 250 °C and 10 Pa, so its sort can change along the series. No rate can exceed the gas's collisions with a site. A star marks what is bound to the surface, and an amorphous face is one small patch, whose sites may not be typical. A product can fall back until its by-product leaves, or until a further step uses it up, which is assumed to take a second. An H atom that splits off an arriving molecule on a metal is assumed not to return. This method's transition states missed our check against measurements: r²SCAN+rVV10 put 18 of 19, mostly of small molecules on silicon and metals, lower against the gas than experiments do, and was off by 0.38 eV on average (76% of their mean size, or 3.7 decades in a rate at 250 °C), and rev-vdW-DF2 by 0.30 eV (59%). A second check judged r²SCAN+rVV10's mean errors by pass marks that we fixed beforehand. Its measurements are mostly of small molecules, and its desorptions mostly of weakly bound ones, near 200 K. The 55 free-energy barriers to desorption from metals were 22% off, mostly too high, which passes, but is no better than guessing one value for all (rev-vdW-DF2 was 30% off, mostly too low, and misses). Without Au and Ag r²SCAN+rVV10's error is 32%, which would miss. The 31 on bare oxides and graphite were 18% off, which passes (rev-vdW-DF2 was 29% off, and misses). The 20 prefactors of desorption were 1.5 decades off, mostly too high, which only just passes, but is no better than guessing one value for all. The 16 free-energy barriers to a first reaction on metals were 26% off, mostly too low, which misses (rev-vdW-DF2 was 26% off, mostly too low, and misses). The 14 free-energy barriers to a layer's decomposition on metals were 51% off, mostly too high, which misses, and is no better than guessing one value for all (rev-vdW-DF2 was 50% off, and misses). The worst was four times too high, in a perfect layer that left its fragments no free site, and 3 more layers gave no value. The 10 chances that a precursor reacts at a collision were 4.2 decades off, too high in 8, which misses, and is no better than guessing one value for all (rev-vdW-DF2 was 4.0 decades off, too high in 8, and misses). About half of those references are our estimates from the dose that saturates a face, whereas the calculation is for its best site. The 12 chances that H₂ or CH₄ reacts at a collision with a metal were 1.6 decades off, too high in 12, which passes (rev-vdW-DF2 was 1.0 decades off, too high in 10, and passes). The 43 full layers' densities were 27% off, which misses. On metals the outcome was right for 42 of 43 molecules that react on heating, and 18 of 27 that leave whole, which misses. Another 5 of its slowest cases hadn't ended. No rate was checked for a precursor of Mo, Ru or Hf, on a native oxide, or for any precursor on a layer. These are calculated steps on ideal slabs, and no forecast of whether or where a film grows, even where the methods agree. A rule that we built on such steps called 22 of 50 published cases of selective deposition rightly (44%), where always saying “no selectivity” gets 25."], "members": [{"member": "H₂ [hydrogen]", "note": "C₄H₇O* + H₂ → butanal + H*. Its saddle is very loose, or another motion's. Its cell is the wider one. The layer is crowded, in that its weakest molecule gains 1.8 eV less than a lone one in r²SCAN+rVV10. Any one molecule's loss can relieve that, so a fast loss may only thin the layer.", "r²SCAN+rVV10": 0.79, "rev-vdW-DF2": 0.88, "optB88-vdW": 0.77}, {"member": "H₂O [water]", "note": "C₄H₇O* + H₂O → butanal + OH*. A stretch of its way has no located saddle, and a higher one may lie there. Its cell is the wider one. The layer is crowded, in that its weakest molecule gains 1.8 eV less than a lone one in r²SCAN+rVV10. Any one molecule's loss can relieve that, so a fast loss may only thin the layer. ", "r²SCAN+rVV10": 0.41, "rev-vdW-DF2": 0.52, "optB88-vdW": 0.53}], "agreement": {"margin": 0.03, "all methods": {"on_each_member's_sign": {"agree": 2, "disagree": 0}, "on_each_pair's_order": {"agree": 1, "disagree": 0}}, "rev-vdW-DF2 against r²SCAN+rVV10": {"on_each_member's_sign": {"agree": 2, "disagree": 0}, "on_each_pair's_order": {"agree": 1, "disagree": 0}, "mean_difference": 0.1, "mean_absolute_difference_as_percent_of_the_mean_size": 16.7, "mean_absolute_difference_in_changes_between_members_as_percent_of_their_mean_size": 5.3}, "optB88-vdW against r²SCAN+rVV10": {"on_each_member's_sign": {"agree": 2, "disagree": 0}, "on_each_pair's_order": {"agree": 1, "disagree": 0}, "mean_difference": 0.05, "mean_absolute_difference_as_percent_of_the_mean_size": 11.7, "mean_absolute_difference_in_changes_between_members_as_percent_of_their_mean_size": 36.8}}}, {"quantity": "the fastest reaction's effective free-energy barrier G at 250 °C and 10 Pa, in eV, such that its rate for a site is (kT/h) exp(−G/kT)", "methods_and_checks": ["Each member is the first loss from one small, full layer, of a molecule from its better-held half (or of the nearest pairs, for a disulfide). A molecule's going back as it came is left out of the losses by heat. Which sorts were searched depends on what lies near those molecules, such as a proton of the face's, so a difference between members may be their packings' doing. A lower path, or another reaction altogether, may exist. Plane-wave PAW DFT on slabs in the DFT code. Learned potentials proposed the structures, r²SCAN+rVV10 converged them, and any other method is a single point on those. Energies have no zero-point terms. The fastest of the searched reactions is taken for each member, by transition-state theory at 250 °C and 10 Pa, so its sort can change along the series. No rate can exceed the gas's collisions with a site. A star marks what is bound to the surface, and an amorphous face is one small patch, whose sites may not be typical. A product can fall back until its by-product leaves, or until a further step uses it up, which is assumed to take a second. An H atom that splits off an arriving molecule on a metal is assumed not to return. This method's transition states missed our check against measurements: r²SCAN+rVV10 put 18 of 19, mostly of small molecules on silicon and metals, lower against the gas than experiments do, and was off by 0.38 eV on average (76% of their mean size, or 3.7 decades in a rate at 250 °C), and rev-vdW-DF2 by 0.30 eV (59%). A second check judged r²SCAN+rVV10's mean errors by pass marks that we fixed beforehand. Its measurements are mostly of small molecules, and its desorptions mostly of weakly bound ones, near 200 K. The 55 free-energy barriers to desorption from metals were 22% off, mostly too high, which passes, but is no better than guessing one value for all (rev-vdW-DF2 was 30% off, mostly too low, and misses). Without Au and Ag r²SCAN+rVV10's error is 32%, which would miss. The 31 on bare oxides and graphite were 18% off, which passes (rev-vdW-DF2 was 29% off, and misses). The 20 prefactors of desorption were 1.5 decades off, mostly too high, which only just passes, but is no better than guessing one value for all. The 16 free-energy barriers to a first reaction on metals were 26% off, mostly too low, which misses (rev-vdW-DF2 was 26% off, mostly too low, and misses). The 14 free-energy barriers to a layer's decomposition on metals were 51% off, mostly too high, which misses, and is no better than guessing one value for all (rev-vdW-DF2 was 50% off, and misses). The worst was four times too high, in a perfect layer that left its fragments no free site, and 3 more layers gave no value. The 10 chances that a precursor reacts at a collision were 4.2 decades off, too high in 8, which misses, and is no better than guessing one value for all (rev-vdW-DF2 was 4.0 decades off, too high in 8, and misses). About half of those references are our estimates from the dose that saturates a face, whereas the calculation is for its best site. The 12 chances that H₂ or CH₄ reacts at a collision with a metal were 1.6 decades off, too high in 12, which passes (rev-vdW-DF2 was 1.0 decades off, too high in 10, and passes). The 43 full layers' densities were 27% off, which misses. On metals the outcome was right for 42 of 43 molecules that react on heating, and 18 of 27 that leave whole, which misses. Another 5 of its slowest cases hadn't ended. No rate was checked for a precursor of Mo, Ru or Hf, on a native oxide, or for any precursor on a layer. These are calculated steps on ideal slabs, and no forecast of whether or where a film grows, even where the methods agree. A rule that we built on such steps called 22 of 50 published cases of selective deposition rightly (44%), where always saying “no selectivity” gets 25."], "members": [{"member": "H₂ [hydrogen]", "note": "C₄H₇O* + H₂ → butanal + H*. Its saddle is very loose, or another motion's. In r²SCAN+rVV10 that rate is 10^-4.7 s⁻¹. Its cell is the wider one. The layer is crowded, in that its weakest molecule gains 1.8 eV less than a lone one in r²SCAN+rVV10. Any one molecule's loss can relieve that, so a fast loss may only thin the layer.", "r²SCAN+rVV10": 1.85, "rev-vdW-DF2": 1.93, "optB88-vdW": 1.83}, {"member": "H₂O [water]", "note": "C₄H₇O* + H₂O → butanal + OH*. A stretch of its way has no located saddle, and a higher one may lie there. In r²SCAN+rVV10 that rate is 10^-2.9 s⁻¹. Its cell is the wider one. The layer is crowded, in that its weakest molecule gains 1.8 eV less than a lone one in r²SCAN+rVV10. Any one molecule's loss can relieve that, so a fast loss may only thin the layer. ", "r²SCAN+rVV10": 1.65, "rev-vdW-DF2": 1.76, "optB88-vdW": 1.77}], "agreement": {"margin": 0.05, "all methods": {"on_each_member's_sign": {"agree": 2, "disagree": 0}, "on_each_pair's_order": {"agree": 1, "disagree": 0}}, "rev-vdW-DF2 against r²SCAN+rVV10": {"on_each_member's_sign": {"agree": 2, "disagree": 0}, "on_each_pair's_order": {"agree": 1, "disagree": 0}, "mean_difference": 0.095, "mean_absolute_difference_as_percent_of_the_mean_size": 5.4, "mean_absolute_difference_in_changes_between_members_as_percent_of_their_mean_size": 15.0}, "optB88-vdW against r²SCAN+rVV10": {"on_each_member's_sign": {"agree": 2, "disagree": 0}, "on_each_pair's_order": {"agree": 1, "disagree": 0}, "mean_difference": 0.05, "mean_absolute_difference_as_percent_of_the_mean_size": 4.0, "mean_absolute_difference_in_changes_between_members_as_percent_of_their_mean_size": 70.0}}}]}